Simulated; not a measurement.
{"formula": "CrCo", "space_group": "Cm", "property": "relaxed structure and formation energy", "method": {"name": "r²SCAN", "program": "dft", "known_error": "On magnetic metals in our tests, it missed measured formation enthalpies by 0.08 eV per atom and volumes by 2% on average. Its competing phases and elements may have used any of our builds. Put on one zero, their energies agreed within 0.13 meV per atom in nine of ten, but about one magnetic run in fifty ended in another state."}, "notes": ["A learned potential took the relaxation's first steps, and DFT finished it. No distortion of lower symmetry was looked for, except any that an order of spins or orbitals brings, so the crystal may be unstable against one.", "The hull is built from a list of measured and predicted phases of these elements, in the same method. Most of those were relaxed by a learned potential and then loosely by DFT, which in a few left the potential's cell as it was.", "In our tests the cohesive energies of 22 transition metals missed by 0.4 eV per atom on average, and a compound carries its elements' errors in proportion.", "The states at the Fermi level are averaged over about 0.1 eV.", "A label such as Cr1 counts that element's sites, in the structure's order.", "r²SCAN puts the magnetic metals Cr, Fe and Co too low in energy beside many of their compounds, so one that has been made can seem unstable, most of all where that element is among its competing phases. In our tests, the formation energies of CoSb, Co₂P, Zr₂Co, HfCo₂, FeGe, FeSi and Cr₃Si lay about 0.1 to 0.2 eV per atom above measured ones, but those of Pt's alloys with Cr or Fe (CrPt₃, FePt, FePt₃ and Fe₃Pt) lay about as far below.", "r²SCAN can give a metal moments that are too large, or that the real one lacks, and can choose the wrong order."], "caution": "Some of these results are doubtful; see the notes after them.", "values": {"formation_energy_eV_per_atom": 0.24, "energy_above_hull_meV_per_atom": 240, "cohesive_energy_eV_per_atom": 3.87, "band_gap_eV": 0.0, "states_at_fermi_level_per_eV_per_atom": 1.11, "unenhanced_sommerfeld_coefficient_mJ_per_K2_per_mol_of_atoms": 2.61, "density_g_per_cm3": 7.87, "volume_Å3_per_atom": 11.7, "magnetic_order": "ferrimagnetic", "kind_of_order_is_decided_in_this_method": true, "net_moment_μB_per_formula_unit": 2.39, "dimensions_of_bonding": 3, "is_polar": true, "nearest_neighbours_Å": {"Co–Co": 2.41, "Cr–Cr": 2.42}, "neighbours": {"Cr1": "7 Cr (2 at 2.48 and 5 at 2.84 to 2.88 Å) and 7 Co (6 at 2.49 to 2.51 and 1 at 2.84 Å)", "Cr2": "6 Cr (2 at 2.42 and 4 at 2.84 to 2.87 Å) and 8 Co (6 at 2.49 to 2.50 and 2 at 2.81 to 2.86 Å)", "Cr3": "7 Cr (4 at 2.42 to 2.48 and 3 at 2.87 to 2.88 Å) and 7 Co (4 at 2.49 to 2.50 and 3 at 2.84 to 2.85 Å)", "Co1": "7 Co (4 at 2.41 to 2.42 and 3 at 2.87 to 2.95 Å) and 7 Cr (4 at 2.49 to 2.50 and 3 at 2.84 to 2.86 Å)", "Co2": "6 Co (2 at 2.42 and 4 at 2.79 to 2.90 Å) and 8 Cr (6 at 2.49 to 2.50 and 2 at 2.81 to 2.85 Å)", "Co3": "7 Co (2 at 2.41 and 5 at 2.79 to 2.95 Å) and 7 Cr (6 at 2.49 to 2.51 and 1 at 2.84 Å)"}, "lowest_mixture_of_other_formulas": [{"formula": "Co", "share_of_atoms": 0.5}, {"formula": "Cr", "share_of_atoms": 0.5}], "energy_above_that_mixture_meV_per_atom": 240}, "structure": {"cell": {"a": 9.063, "b": 2.873, "c": 5.687, "beta": 108.55}, "sites": [["Cr", "2a", 0, 0, 0], ["Cr", "2a", -0.0061, 0, 0.4965], ["Cr", "2a", 0.3357, 0, 0.17], ["Co", "2a", 0.3262, 0, 0.6651], ["Co", "2a", 0.6671, 0, 0.3391], ["Co", "2a", 0.6692, 0, 0.8303]], "relaxed_in": "r²SCAN", "before_relaxation": {"source": "a calculated one from the Alexandria database", "space_group": "Cm", "cell": {"a": 9.255, "b": 2.474, "c": 5.901, "beta": 104.19}, "sites": [["Cr", "2a", 0, 0, 0], ["Cr", "2a", 0.0616, 0, 0.6187], ["Cr", "2a", 0.3781, 0, 0.2882], ["Co", "2a", 0.3335, 0, 0.6713], ["Co", "2a", 0.6612, 0, 0.3344], ["Co", "2a", 0.7241, 0, 0.9484]]}}, "notes_on_the_results": {"notes": ["The crystal's relaxation moved far from the starting structure.", "The formation energy is relative to antiferromagnetic bcc Cr and ferromagnetic fcc Co (lower in r²SCAN than its usual form).", "Another structure of this formula, one from the Materials Project in space group Pm-3m, lies 60 meV per atom below the crystal. That structure has a formation energy of 0.180 eV per atom and 11.4 Å³ per atom, and is listed with 2 atoms in its primitive cell. On its own mesh of k-points, that structure's gap is zero in r²SCAN.", "Against the structure on which the magnetic orders were first compared, the lowest one's relaxation strains the crystal by up to 2.5% and shifts atoms by up to 0.05 Å."]}, "run_times": {"relaxation_and_ground_state": ["The learned potential PET-OMat, first guess at the structure, which DFT may not use (6 atoms): 11 s on 4 vCPUs (AMD EPYC).", "r²SCAN single point (6 atoms, 144 k-points, spin-polarised): 97 s on 4 vCPUs (Intel Xeon).", "r²SCAN single point, 4 runs (6 atoms, spin-polarised, light settings): from 65 s (576 k-points) to 2.6 min (480 k-points) on 16 vCPUs, summing to 8.1 min.", "r²SCAN relaxation, 7 runs (spin-polarised): from 13 s (6 atoms, 600 k-points, 8 steps) to 2.7 min (12 atoms, 320 k-points, 16 steps) on 16 vCPUs, summing to 9.4 min.", "r²SCAN single point, 44 runs (6 atoms, light settings): from 15 s (480 k-points) to 3.1 min (480 k-points, spin-polarised) on 4 vCPUs (Intel Xeon), summing to 53 min.", "r²SCAN single point, 30 runs (spin-polarised): from 11 s (12 atoms, 240 k-points, light settings) to 56 s (12 atoms, 300 k-points, light settings) on 16 vCPUs, summing to 15 min.", "r²SCAN single point, with its SCF unconverged (6 atoms, 480 k-points, spin-polarised, light settings): 8.4 min on 4 vCPUs (Intel Xeon).", "r²SCAN single point with band energies, 2 runs (6 atoms, 1,152 k-points, bands at 430 k-points, spin-polarised): 44 to 55 s each on 16 vCPUs (Intel Xeon).", "Together these used 13 vCPU-hours."]}}